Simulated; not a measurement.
{"formula": "LiScPdIn", "space_group": "F-43m", "property": "optical response and colour of a metal", "method": {"name": "r²SCAN", "program": "dft", "known_error": "In our tests on 21 metals, its reflectance near 633 nm missed the measured one by 4 percentage points in the median, but by 19 to 28 in copper, TiN and AuAl₂, and in an earlier test by 38 in VN."}, "notes": ["The spectrum is that of independent particles, without local fields or spin–orbit coupling. The free electrons' damping isn't calculated, but taken as 0.1 eV. The transitions between bands are smeared by 0.1 eV, and their lifetimes, which would smooth peaks and dips, are left out.", "A reflectance is a flat surface's at normal incidence, and the colour is that of its mirror reflection in daylight. They and ε are means over polarisations. The film is free-standing and has that mean ε, and the sunlight is AM1.5G. The sphere is far smaller than the wavelength, and a value for a range is a mean over photon energy. The dip is the lowest clear local minimum from 390 to 750 nm, and its place is only rough.", "The lowest plasmon is taken as the first energy at which ε₁ rises through zero with an ε₂ under 2, or under 5 if that zero is sharp. The strongest peak of energy loss can lie far higher."], "values": {"unscreened_plasma_energy_of_free_electrons_eV": 4.09, "lowest_plasmon_eV": 1.09, "interband_onset_eV": null, "width_of_clear_window_above_plasmon_eV": 0.0, "reflectance_percent": {"450 nm": 46, "550 nm": 42, "633 nm": 52, "650 nm": 52}, "permittivity_at_633_nm": {"ε1": 3.4, "ε2": 20}, "dip_in_reflectance": {"wavelength_nm": 520, "reflectance_percent": 41}, "interband_ε2": {"0.5 eV": 12, "0.75 eV": 3.3, "1 eV": 2.0, "1.25 eV": 2.4, "1.5 eV": 7.6, "2 eV": 18, "3 eV": 16, "5 eV": 11}, "colour_CIELAB": {"L*": 72, "a*": 7, "b*": -1, "C*": 7}, "sunlight_absorbed_by_an_opaque_piece_percent": 53, "daylight_through_a_10_nm_film_percent": 31, "absorption_of_a_small_sphere_in_water_um2_per_um3": {"400 to 700 nm": 13, "700 to 1350 nm": 8.1}, "mean_interband_ε2_from_800_to_2500_nm": 4.1}, "structure": {"cell": {"a": 6.535}, "sites": [["Li", "4a", 0, 0, 0], ["Sc", "4c", 0.25, 0.25, 0.25], ["Pd", "4b", 0.5, 0.5, 0.5], ["In", "4d", 0.75, 0.75, 0.75]], "relaxed_in": "r²SCAN", "starting_structure": "a calculated one from the Open Quantum Materials Database"}, "ground_state": {"method": "r²SCAN", "program": "dft", "energy_above_hull_meV_per_atom": 0, "magnetic_order": "none"}, "notes_on_the_results": {"notes": ["With the transitions between bands, the lowest plasmon lies at 1.09 eV, where the mean ε₁ rises through zero and ε₂, with the free electrons' part, is 3.1. With such a loss a zero counts only if its width is under a fifth of its energy, and this one's width is 0.14 eV, which depends on the assumed damping.", "Up to 8 eV, the mean ε₂ of the transitions between bands has local peaks of 23 at 1.9 eV, 13 at 5.2 eV and 4.3 at 7.7 eV. It is already over 1 at 0.3 eV, the lowest energy that is looked at, so no onset is given. It is over 1 at the plasmon, so no clear window, in which it would stay under 1, opens there.", "Between 0.5 and 5 eV, a small sphere of it in water absorbs with its most prominent peak at 1.03 eV, where its cross-section for each volume is 31 μm² per μm³ and ε is −3.0 + 3.4i. By 5 eV that cross-section has risen further, to 44. The sphere's plasmon needs ε₁ near −3.5 and a small ε₂."]}, "run_times": {"this_property": ["r²SCAN single point with independent-particle optics (4 atoms, 1,024 k-points, 55 bands, k·p interpolation between the k-points): 35 s on 4 vCPUs (Intel Xeon)."]}}